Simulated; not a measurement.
{"material": "amorphous SiO₂/largely crystalline HfO₂ with an oxide layer of 75% Lu and 25% Sc", "family": "dipole layers between amorphous silica and largely crystalline hafnia", "design": {"dopant": "Sc", "codopant": "Lu", "share": 75}, "added_cations_1e14_per_cm2": {"Lu": 5.44, "Sc": 1.81}, "method": "Learned potentials made this structure. NEP89 quenched the two films, and PET-MAD relaxed them, and then, with every mass set to 25 u, melted the middle of the stack at 5000 K, held it at 3200 K for 4.5 ps, cooled it to 1400 K in 9 ps and then to 100 K, and relaxed it. r²SCAN at 500 eV (PAW, Γ point, dipole correction) then relaxed it for up to 12 steps, towards 0.12 eV/Å. Atoms tagged 0 stayed where the potentials put them, and those tagged 2 moved as one body. The undoped stacks' and crystalline oxides' values were calculated beforehand in the DFT code, with the same PAW files. A threshold shift is the vacuum step of a blank, which is the same stack with a layer of HfO₂, less this stack's.", "check_against_measurements": "This method missed its check: for six elements, differences between mean shifts were 0.32 V off, where 0.25 was allowed and predicting no change gives 0.44. That supports a large change's direction, and not its size. The other quantities are unchecked. No measured shift was compared for Lu. Measured with Sc alone, in other stacks: −0.05 V for a whole film of its oxide, with fixed charge taken out (Adachi et al., ECS Transactions 11(4), 157, 2007).", "limits": "There is no silicon channel, gate metal or fixed charge, and the layer was put at the interface by hand. The potentials have no explicit long-range electrostatics. PET-MAD's energies favour large dipoles more than r²SCAN's do, so it probably exaggerates differences between layers. The slab's free faces can set its gap. The melt's height is fixed by an assumed volume for each oxide, which the added thickness mostly repeats.", "note": "This is one small glass. Its step scatters from glass to glass by 0.6 to 1.2 V, depending on the layer, so only the mean of many is a prediction. A state's shares are as the DFT code divides it among the atoms, and another division would give other shares.", "zero_of_the_shifts": "The blank only adds HfO₂ to HfO₂, which should shift nothing, yet its vacuum step lies 0.26 ± 0.05 V from that of the stack with no layer, for an unknown cause. So the zero of these shifts is unsure by about that much, and those from the blank were mostly more negative than the measured ones. This layer's mean shift is negative from the blank and positive from the stack with no layer, so the calculation doesn't show which way it moves a threshold.", "threshold_shift_of_all_cells_V": {"mean": -0.256, "standard_error": 0.078, "cells": 124, "mean_from_the_stack_with_no_layer": 0.012}, "r2SCAN": {"vacuum_step_hafnia_less_silica_eV": -0.991, "slab_gap_eV": 4.043, "highest_filled_state_shares": {"O": 0.95, "Si": 0.0, "Hf": 0.04, "Lu": 0.01, "Sc": 0.0}, "lowest_empty_state_shares": {"O": 0.4, "Si": 0.0, "Hf": 0.45, "Lu": 0.03, "Sc": 0.11}, "threshold_shift_V": -0.064, "largest_force_left_eV_per_angstrom": 0.1, "dopants": {"Lu": {"effective_coordination_number": 5.18, "oxygen_bond_angstrom": 2.175, "share_of_its_oxygens_on_Si": 0.54, "share_of_its_oxygens_on_Hf": 0.46}, "Sc": {"effective_coordination_number": 4.33, "oxygen_bond_angstrom": 2.048, "share_of_its_oxygens_on_Si": 0.56, "share_of_its_oxygens_on_Hf": 0.56}}, "Si_O_Si_bridges": 39, "oxygens_on_one_Si": 18, "O_O_bonds": 0}, "structure_from_the_learned_potentials": {"cell_angstrom": [10.5, 10.5, 29.0], "elements": "O Si O O O Si Si Si Si O O Si O O Si O O Si O O O Si O O O O O Si Si Si O O O O O Si O Si O Si O O O Si Si O O O Si Si O O Si O Si O O O O O O Si O O Si O O O O O O Si Hf O O Hf O Hf O Hf O O Hf O Hf O O O O O Hf Hf Hf O O Hf O O O Hf O Hf O Hf O O O O Hf Hf Hf Hf O Hf O O O Hf O O O O O Hf O Hf O O O O Hf O O O O Hf O O O O O Hf O O Lu Lu Lu O O Lu O O O O Sc O O Lu O O O O Lu Sc", "tags": "00010110100001111010110111100011010001011100000110011110100001100101011122221121112222111111222122112222111122111222211221212211111221112122221111111111111111111111", "positions_angstrom": [[9.705, 2.914, 5.38], [5.353, 4.503, 6.791], [2.316, 9.972, 5.905], [6.064, 3.792, 10.801], [0.91, 6.389, 7.721], [9.038, 7.117, 12.283], [5.202, 0.317, 12.043], [0.956, 6.766, 6.122], [3.557, 8.493, 13.606], [6.154, 0.969, 7.987], [7.594, 1.298, 5.818], [10.492, 2.656, 8.531], [0.578, 3.699, 7.435], [7.524, 8.803, 9.939], [5.662, 3.31, 12.307], [1.609, 7.699, 9.842], [3.848, 1.71, 9.536], [9.18, 1.547, 6.157], [5.374, 10.457, 10.44], [6.654, 5.392, 6.412], [1.881, 2.259, 11.287], [4.637, 8.781, 16.374], [1.204, 1.643, 8.908], [4.594, 7.955, 14.937], [8.434, 0.574, 11.026], [10.138, 9.248, 10.289], [8.376, 6.062, 13.35], [7.882, 5.614, 7.417], [3.874, 9.891, 6.442], [2.011, 6.292, 8.906], [2.125, 8.784, 14.24], [6.301, 6.314, 9.986], [5.508, 2.968, 6.274], [0.099, 7.009, 12.676], [10.183, 0.298, 5.807], [0.75, 9.684, 6.37], [4.953, 0.424, 5.739], [7.623, 7.221, 9.679], [9.308, 1.839, 7.755], [2.326, 1.367, 10.012], [2.116, 10.248, 10.28], [3.632, 7.112, 12.768], [0.666, 5.363, 5.298], [6.073, 1.426, 6.421], [3.725, 6.947, 6.604], [9.153, 5.271, 6.573], [5.13, 4.514, 8.412], [2.161, 5.205, 10.007], [0.578, 3.233, 11.505], [10.303, 4.247, 6.114], [4.221, 5.457, 6.146], [10.259, 3.338, 10.033], [1.053, 9.252, 9.543], [5.933, 5.194, 16.017], [6.28, 4.742, 9.526], [3.804, 10.355, 8.006], [10.095, 2.664, 12.652], [2.442, 7.147, 5.668], [4.506, 8.368, 6.367], [0.769, 9.697, 8.004], [0.193, 8.203, 5.905], [8.654, 9.529, 10.868], [8.2, 1.347, 15.104], [7.91, 7.113, 8.068], [4.909, 0.551, 8.956], [5.662, 10.049, 16.211], [7.689, 4.542, 8.638], [5.133, 4.52, 13.26], [3.37, 6.848, 8.2], [4.16, 9.79, 12.794], [8.76, 6.652, 10.723], [3.888, 2.718, 16.495], [0.903, 6.576, 23.263], [0.895, 2.574, 21.695], [0.903, 5.1, 21.879], [4.401, 1.322, 23.275], [2.29, 1.291, 19.547], [2.431, 0.025, 17.984], [2.653, 5.426, 23.695], [0.626, 2.58, 19.521], [5.028, 2.396, 15.394], [10.083, 6.73, 15.848], [6.15, 3.986, 22.169], [6.153, 0.174, 23.702], [0.899, 1.319, 23.275], [7.899, 10.353, 21.881], [3.134, 4.157, 16.273], [2.646, 3.714, 19.914], [6.23, 6.378, 19.743], [1.366, 6.564, 17.683], [6.226, 4.968, 18.162], [4.357, 2.052, 19.66], [7.901, 6.575, 23.266], [4.398, 7.823, 21.688], [0.901, 10.354, 21.874], [9.816, 5.6, 17.488], [2.65, 2.616, 23.65], [7.896, 2.576, 21.69], [9.204, 4.131, 15.555], [9.015, 2.35, 16.625], [6.154, 7.865, 23.643], [7.9, 1.324, 23.274], [4.402, 10.35, 21.886], [2.651, 3.984, 22.174], [9.536, 3.747, 20.11], [6.09, 8.927, 20.068], [0.641, 4.065, 18.007], [4.368, 0.318, 18.509], [6.151, 9.237, 22.171], [9.65, 9.24, 22.16], [6.284, 10.133, 18.434], [2.555, 5.003, 18.33], [2.833, 1.516, 16.688], [4.402, 6.57, 23.27], [2.645, 7.868, 23.64], [9.643, 2.62, 23.651], [7.897, 7.825, 21.68], [1.051, 7.764, 19.501], [2.757, 8.978, 19.815], [9.652, 5.431, 23.693], [4.4, 5.099, 21.88], [3.076, 9.005, 16.698], [9.651, 7.871, 23.63], [4.459, 7.437, 19.588], [4.398, 2.572, 21.69], [2.65, 9.236, 22.166], [4.368, 5.849, 18.139], [7.964, 3.558, 17.871], [2.624, 6.428, 19.856], [9.853, 6.524, 19.302], [7.999, 7.462, 19.541], [9.652, 0.176, 23.691], [6.151, 5.424, 23.694], [0.829, 9.175, 17.904], [7.827, 1.027, 17.846], [7.874, 2.411, 19.637], [2.646, 0.174, 23.694], [7.915, 8.894, 18.166], [7.9, 5.103, 21.878], [0.903, 7.825, 21.677], [6.148, 2.617, 23.644], [9.649, 3.988, 22.174], [4.799, 1.922, 12.206], [9.597, 1.246, 19.902], [9.556, 10.224, 18.453], [7.246, 4.684, 14.492], [0.05, 5.327, 14.164], [6.233, 1.153, 19.87], [5.225, 8.25, 17.785], [1.915, 6.449, 11.739], [9.726, 8.88, 20.093], [4.668, 3.076, 17.935], [1.083, 4.578, 12.308], [1.964, 6.084, 14.808], [6.225, 0.942, 14.925], [6.489, 0.238, 13.05], [7.066, 2.978, 13.115], [8.502, 1.426, 12.871], [7.87, 6.137, 17.856], [6.165, 3.719, 19.94], [8.591, 8.695, 12.316], [0.077, 1.495, 17.519], [4.067, 5.558, 14.82], [1.394, 7.719, 15.842]]}, "structure_after_r2SCAN": {"cell_angstrom": [10.5, 10.5, 29.0], "elements": "O Si O O O Si Si Si Si O O Si O O Si O O Si O O O Si O O O O O Si Si Si O O O O O Si O Si O Si O O O Si Si O O O Si Si O O Si O Si O O O O O O Si O O Si O O O O O O Si Hf O O Hf O Hf O Hf O O Hf O Hf O O O O O Hf Hf Hf O O Hf O O O Hf O Hf O Hf O O O O Hf Hf Hf Hf O Hf O O O Hf O O O O O Hf O Hf O O O O Hf O O O O Hf O O O O O Hf O O Lu Lu Lu O O Lu O O O O Sc O O Lu O O O O Lu Sc", "tags": "00010110100001111010110111100011010001011100000110011110100001100101011122221121112222111111222122112222111122111222211221212211111221112122221111111111111111111111", "positions_angstrom": [[9.705, 2.914, 5.38], [5.353, 4.503, 6.791], [2.316, 9.972, 5.905], [6.103, 3.716, 10.727], [0.91, 6.389, 7.721], [8.944, 7.094, 12.207], [5.235, 0.289, 11.961], [0.956, 6.766, 6.122], [3.556, 8.446, 13.356], [6.154, 0.969, 7.987], [7.594, 1.298, 5.818], [10.492, 2.656, 8.531], [0.578, 3.699, 7.435], [7.482, 8.818, 9.91], [5.614, 3.258, 12.207], [1.62, 7.692, 9.826], [3.829, 1.684, 9.559], [9.18, 1.547, 6.157], [5.413, 10.421, 10.378], [6.654, 5.392, 6.412], [1.801, 2.162, 11.318], [4.431, 8.854, 16.098], [1.204, 1.643, 8.908], [4.468, 7.94, 14.736], [8.523, 0.578, 10.928], [10.117, 9.173, 10.244], [8.214, 6.048, 13.21], [7.882, 5.614, 7.417], [3.874, 9.891, 6.442], [2.011, 6.292, 8.906], [2.026, 8.642, 13.766], [6.254, 6.312, 9.962], [5.508, 2.968, 6.274], [-0.011, 6.883, 12.573], [10.183, 0.298, 5.807], [0.75, 9.684, 6.37], [4.953, 0.424, 5.739], [7.565, 7.236, 9.65], [9.308, 1.839, 7.755], [2.304, 1.326, 10.02], [2.096, 10.215, 10.276], [3.78, 7.067, 12.544], [0.666, 5.363, 5.298], [6.073, 1.426, 6.421], [3.725, 6.947, 6.604], [9.153, 5.271, 6.573], [5.13, 4.514, 8.412], [2.149, 5.198, 9.991], [0.612, 3.27, 11.465], [10.303, 4.247, 6.114], [4.221, 5.457, 6.146], [10.265, 3.358, 10.019], [1.042, 9.222, 9.531], [5.769, 5.226, 15.783], [6.284, 4.738, 9.51], [3.804, 10.355, 8.006], [10.021, 2.944, 12.641], [2.442, 7.147, 5.668], [4.506, 8.368, 6.367], [0.769, 9.697, 8.004], [0.193, 8.203, 5.905], [8.65, 9.512, 10.817], [8.291, 1.31, 14.894], [7.91, 7.113, 8.068], [4.909, 0.551, 8.956], [5.5, 10.078, 15.93], [7.689, 4.542, 8.638], [5.048, 4.483, 13.078], [3.37, 6.848, 8.2], [4.184, 9.783, 12.68], [8.706, 6.643, 10.65], [3.774, 2.732, 16.174], [0.712, 6.59, 22.924], [0.703, 2.588, 21.356], [0.711, 5.113, 21.54], [4.21, 1.336, 22.936], [2.1, 1.277, 19.229], [2.164, 0.097, 17.587], [2.461, 5.439, 23.356], [0.451, 2.573, 19.225], [5.019, 2.41, 15.187], [9.949, 6.664, 15.53], [5.959, 3.999, 21.83], [5.962, 0.188, 23.363], [0.708, 1.333, 22.936], [7.708, 10.366, 21.542], [3.004, 4.154, 15.928], [2.448, 3.709, 19.582], [6.039, 6.415, 19.415], [1.21, 6.539, 17.338], [6.048, 4.999, 17.877], [4.118, 2.034, 19.335], [7.71, 6.589, 22.927], [4.206, 7.837, 21.349], [0.71, 10.368, 21.535], [9.636, 5.579, 17.187], [2.458, 2.63, 23.31], [7.705, 2.589, 21.35], [9.092, 4.1, 15.344], [9.001, 2.346, 16.416], [5.962, 7.879, 23.304], [7.709, 1.338, 22.934], [4.211, 10.364, 21.547], [2.46, 3.997, 21.834], [9.36, 3.764, 19.768], [5.905, 8.95, 19.743], [0.45, 4.004, 17.644], [4.134, 0.339, 18.159], [5.959, 9.251, 21.832], [9.459, 9.254, 21.82], [6.064, 10.165, 18.13], [2.387, 4.988, 17.984], [2.7, 1.542, 16.286], [4.21, 6.584, 22.931], [2.453, 7.882, 23.301], [9.452, 2.633, 23.312], [7.705, 7.839, 21.342], [0.875, 7.757, 19.156], [2.563, 8.969, 19.474], [9.461, 5.444, 23.354], [4.209, 5.113, 21.541], [2.856, 9.112, 16.291], [9.46, 7.884, 23.291], [4.236, 7.443, 19.274], [4.206, 2.585, 21.351], [2.458, 9.25, 21.826], [4.176, 5.862, 17.829], [7.822, 3.578, 17.551], [2.415, 6.405, 19.53], [9.677, 6.54, 18.974], [7.804, 7.482, 19.205], [9.461, 0.189, 23.352], [5.96, 5.438, 23.355], [0.626, 9.14, 17.551], [7.656, 1.058, 17.495], [7.668, 2.433, 19.308], [2.455, 0.187, 23.355], [7.688, 8.905, 17.821], [7.709, 5.116, 21.539], [0.712, 7.838, 21.338], [5.957, 2.63, 23.305], [9.458, 4.001, 21.835], [4.773, 1.868, 12.122], [9.391, 1.266, 19.538], [9.355, 10.188, 18.115], [7.155, 4.682, 14.361], [-0.031, 5.138, 13.919], [6.025, 1.178, 19.526], [4.96, 8.295, 17.507], [1.91, 6.478, 11.757], [9.527, 8.891, 19.756], [4.457, 3.106, 17.656], [1.273, 4.53, 12.249], [1.866, 6.067, 14.473], [6.265, 0.982, 14.77], [6.549, 0.231, 12.917], [6.994, 2.929, 13.056], [8.532, 1.506, 12.733], [7.701, 6.155, 17.537], [6.013, 3.756, 19.623], [8.562, 8.687, 12.264], [0.073, 1.379, 17.237], [3.983, 5.584, 14.552], [1.225, 7.674, 15.466]]}, "run_times": ["melt and quench of 2 cells with the learned potential PET-MAD, 64 runs (164 atoms): 2,024 to 5,140 s each on 4 vCPUs (AMD EPYC, Intel Xeon).", "r²SCAN relaxation, 128 runs (164 atoms): 130 to 1,020 s each on 16 vCPUs (AMD EPYC, Intel Xeon).", "HSE06 single point, 4 runs (164 atoms): 425 to 596 s each on 16 vCPUs (AMD EPYC)."]}